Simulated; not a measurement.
{"material": "Im-3m Cr(110) on Ia-3 In₂O₃(110)", "family": "metals on semiconductors and insulators", "design": {"substrate": "In2O3", "film": "Cr", "fit": 1}, "method": "One abrupt interface between two stoichiometric slabs in vacuum, at 0 K, with the film strained to the substrate. Indices are on the axes of each space group's standard setting. Each crystal was relaxed beforehand in r²SCAN+rVV10 in VASP. The learned potential PET-MAD ranked its faces and endings, and with D3 chose the arrangement, and but for magnetic metals and some other magnets set the film's thinning and inner displacements and each slab's far face, which DFT holds as they are. r²SCAN+rVV10 in our DFT code (PAW, 480 eV, dipole correction) relaxed up to 6 Å on each side of the interface, and the same atoms of each slab alone, for up to three pairs of endings. The values are those of the pair with the highest work of separation less the cost of its two cuts, which is the potential's less what the bare slabs gain in DFT. Band edges are those of the unstrained bulk crystals in HSE06, plus any spin–orbit shift from r²SCAN in VASP, lined up by the atoms' potentials in each slab's middle, and followed to the interface along any field there.", "check_against_measurements": {"summary": "The barriers were compared with published measurements on 249 pairs, whatever face was measured and with a pair's two barriers related by its measured gap, and were 0.45 eV off for electrons and 0.53 for holes (root mean square), with the largest misses on wide gaps. Their differences between two substrates under one metal beat predicting none, though for electrons only narrowly without the gaps of over 5 eV, but those between two metals on one substrate didn't: they were 0.44 eV off against 0.38, though 70% of those measured at 0.2 eV or more had the right sign. The works were compared with those of 62 pairs, mostly from liquid drops on ceramics or glass and then raised by 28% (the median by which the solid metals' calculated surface energies exceed their liquids' measured surface tensions), and were 0.76 J/m² too high on average, most of all on nitrides, SiC and diamond, and their differences were worse than predicting none (1.04 against 0.54 J/m²). The dipole is unchecked. Where two metals' barriers were calculated to differ by 0.65 eV or more, the measured difference was typically a third of that, so a ranking of metals is the calculation's, and may not hold in real contacts. The 25 electron barriers that were calculated at 0.6 eV or less, with 1.5 eV or more for holes, were 0.5 eV too low on average. About a fifth of the library was added after this comparison: most of its magnets, ordered alloys and semimetals, every crystal of over 24 atoms, and those with Pr, Nd or a noble gas. Eleven electron barriers with those metals, seven of them Cr's, were then 0.77 eV off, or 0.43 without Cr on BN, which was 2.2 eV too low. Three more were stopped unfinished.", "properties": {"electron barrier": {"bar": "missed, with an error in a change of substrate of 0.63 eV, against a bar of 0.40 and 1.31 for predicting no change", "least_change_taken_as_resolved": "0.65 eV"}, "hole barrier": {"bar": "missed, with an error in a change of substrate of 0.80 eV, against a bar of 0.40 and 1.71 for predicting no change", "least_change_taken_as_resolved": "0.8 eV"}}, "failed": {"a barrier's change between two metals on one substrate": "an error of 0.44 eV, against a bar of 0.40 and 0.38 for predicting no change", "work of separation": "an error in a change of 1.04 J/m², against a bar of 0.45 and 0.54 for predicting no change"}}, "known_limit": "Against measurements of liquid metals on crystals with a gap, this method's works of separation did worse than predicting no change. They are those of ideal, clean faces, and can be many times the measured ones, above all on diamond, SiC and nitrides.", "warnings": ["r²SCAN makes chromium's moments several times too large, and its real order is a spin-density wave, so these values needn't be real chromium's.", "Only those faces of In₂O₃ that have small cells were tried, so it may have one of lower energy.", "Chromium's calculated lattice constant is 2.3% over the measured one, so the strains aren't real chromium's.", "Nothing tests how far the two crystals would react in time, or whether this interface could be grown. Other faces, endings or oxygen contents can give very different values."], "caution": "Some of these results are doubtful; see the notes after them.", "substrate": {"formula": "In2O3", "space_group": "Ia-3", "lattice_lengths_A": [10.15, 10.15, 10.15], "face": "(110)", "cells_in_the_ending": 1, "outer_planes_before_relaxing": "InO₃, In₃O₂ at 0.4 Å, O at 0.6 Å, In₃O₃ at 2.0 Å", "on_the_relaxed_bare_face": "each element's outermost atom lies at a depth of 0.0 Å for O and 0.3 Å for In", "hse06_gap_eV": 2.6, "r2scan_rvv10_gap_without_spin_orbit_coupling_eV": 1.61, "spin_orbit_coupling_included": true, "bare_ionisation_energy_eV": 7.14, "bare_electron_affinity_eV": 4.54}, "film": {"formula": "Cr", "space_group": "Im-3m", "lattice_lengths_A": [2.951, 2.951, 2.951], "face": "(110)", "cells_in_the_ending": 1, "outer_planes_before_relaxing": "Cr₂, Cr₂ at 2.1 Å", "space_group_note": "The group is that without the spins. The cell was relaxed in a magnetic order of lower symmetry.", "note": "The lattice lengths are the unstrained crystal's, and the bare levels the strained film's.", "bare_work_function_eV": 4.84}, "fit": "6 cells of Cr(110) on 1 of In₂O₃(110), with [2-2-1] along [1-1-1], in 72.9 Å² and 192 atoms; the film is strained by −0.7% and −0.7% in the plane and +0.8% along its normal", "values": {"electron_barrier_eV": -0.41, "hole_barrier_eV": 3.01, "work_of_separation_J_per_m2": 3.2, "shortest_distance_across_A": 1.87, "interface_dipole_eV": 0.71}, "standard_errors": {"work_of_separation_J_per_m2": 0.14, "electron_barrier_eV": 0.41, "hole_barrier_eV": 0.41, "interface_dipole_eV": 0.42}, "definitions": {"electron_barrier_eV": "The substrate's conduction edge less the Fermi level.", "hole_barrier_eV": "The Fermi level less the substrate's valence edge.", "work_of_separation_J_per_m2": "The energy to part the interface into two relaxed slabs, with the film still strained.", "shortest_distance_across_A": "The shortest distance between an atom of the substrate and one of the film.", "interface_dipole_eV": "How far joining raises the film's levels against the substrate's, from where a common vacuum level puts them.", "standard_errors": "Rough allowances for tied endings, a field in a slab, charge in r²SCAN's bands or a semimetal's gap on the k-mesh. They aren't statistical, and leave out the method's own error."}, "search": ["the learned potential PET-MAD, with D3's dispersion, relaxed 32 placings of 2 pairs of endings, and has a work of separation of 4.27 J/m² for this one", "In₂O₃ ends, before relaxing and in one cell of its face, in InO₃, In₃O₂ at 0.4 Å, O at 0.6 Å, In₃O₃ at 2.0 Å", "Cr ends, before relaxing and in one cell of its face, in Cr₂, Cr₂ at 2.1 Å", "the potential has no spin, and was given V in place of Cr", "in the search, magnetic Cr kept its bulk's structure throughout"], "other_endings": ["in the same DFT with In₂O₃ ending in In₃O₃, InO₃ at 0.4 Å, InO₃ at 1.8 Å, In₃O₂ at 2.1 Å, which ranks 0.28 J/m² behind: electron barrier −0.50 eV, hole barrier 3.10 eV, dipole +0.92 eV and work of separation 2.92 J/m², with a bare ionisation energy of 7.11 eV for In₂O₃ and Cr–O nearest across (its joined cell's furthest atom, of O, moved 3.30 Å; less sure, for charge in r²SCAN's own bands, a negative barrier, a rearranged joined cell and the start of a reaction or of mixing)", "another pair of endings ties with the first, in this ranking or in the potential's alone, so its values could have come first"], "bonding": "shortest distance across 1.87 Å (Cr–O, the film's atom first); contacts within 1.17 times their covalent radii and 0.7 Å of both atoms' shortest: Cr–O 20.6 per nm² at 1.87–1.98 Å, Cr–In 2.7 per nm² at 2.92–2.93 Å", "magnetism": ["bulk Cr is antiferromagnetic, with 2.7 µB on Cr, which came lowest from 3 collinear starts in VASP's r²SCAN before it was relaxed, by 293 meV for each magnetic atom; longer and non-collinear orders weren't tried, and the real crystal's may differ", "in our DFT code's spheres, which differ from VASP's, its magnetic atoms nearest the interface have 1.8 to 2.7 µB on Cr, against 3.0 µB on Cr at the bare face; inside the slab they have 2.4 to 2.5 µB on Cr", "Cr's cells are counted as magnetic ones, and its slab's moments needn't cancel", "with spins started as in the bulk, the joined cell has −0.2 µB, and its parts 0.0"], "moments_of_the_structures_atoms_bohr_magnetons": [-0.0, -0.0, -0.0, -0.0, -0.0, -0.0, -0.0, -0.0, -0.0, -0.0, -0.0, -0.0, -0.0, -0.0, -0.0, -0.0, -0.0, -0.0, -0.0, -0.0, -0.0, -0.0, -0.0, -0.0, -0.0, -0.0, -0.0, -0.0, -0.0, -0.0, -0.0, -0.0, -0.0, -0.0, -0.0, -0.0, -0.0, -0.0, -0.0, -0.0, -0.0, -0.0, -0.0, -0.0, -0.0, -0.0, -0.0, -0.0, -0.0, -0.0, -0.0, -0.0, -0.0, -0.0, -0.0, -0.0, -0.0, -0.0, -0.0, -0.0, -0.0, -0.0, -0.0, -0.0, -0.0, -0.0, -0.0, -0.0, -0.0, -0.0, 0.0, -0.0, -0.0, -0.0, -0.0, -0.0, -0.0, -0.0, 0.0, -0.0, -0.0, 0.0, 0.0, 0.0, 0.0, -0.0, 0.0, 0.0, 0.0, -0.0, -0.0, -0.0, 0.0, 0.0, -0.0, 0.0, 0.0, -0.0, 0.01, 0.0, 0.0, 0.02, 0.0, 0.01, -0.0, 0.0, -0.0, -0.0, 0.0, 0.02, 0.02, 0.07, 0.0, 0.05, -0.0, 0.0, -0.07, -0.0, -0.05, -0.01, 2.97, -2.97, 2.5, -2.5, 2.46, -2.45, 2.44, -2.43, 2.39, -2.44, 2.23, -2.4, 2.98, -2.97, 2.5, -2.5, 2.46, -2.46, 2.43, -2.46, 2.37, -2.48, 1.94, -2.18, 2.98, -2.96, 2.5, -2.5, 2.45, -2.46, 2.44, -2.43, 2.42, -2.44, 2.25, -1.98, 2.97, -2.97, 2.5, -2.5, 2.45, -2.45, 2.43, -2.44, 2.42, -2.42, 2.69, -2.42, 2.98, -2.97, 2.5, -2.5, 2.46, -2.45, 2.43, -2.45, 2.35, -2.5, 1.88, -2.04, 2.98, -2.96, 2.5, -2.5, 2.45, -2.46, 2.42, -2.43, 2.43, -2.41, 2.18, -1.85], "structure": {"cell_A": [[8.79, 0.0, 0.0], [-2.93, 8.288, 0.0], [0.0, 0.0, 46.08]], "symbols": "In O O O In In O O O In O O In O In In O In O O In O O O In In O O O In O O In O In In O In O O In O O O In In O O O In O O In O In In O In O O In O O O In In O O O In O O In O In In O In O O In O O O In In O O O In O O In O In In O In O O In O O O In In O O O In O O In O In In O In O O Cr Cr Cr Cr Cr Cr Cr Cr Cr Cr Cr Cr Cr Cr Cr Cr Cr Cr Cr Cr Cr Cr Cr Cr Cr Cr Cr Cr Cr Cr Cr Cr Cr Cr Cr Cr Cr Cr Cr Cr Cr Cr Cr Cr Cr Cr Cr Cr Cr Cr Cr Cr Cr Cr Cr Cr Cr Cr Cr Cr Cr Cr Cr Cr Cr Cr Cr Cr Cr Cr Cr Cr", "substrate_atoms": 120, "positions_from_the_learned_potential_A": [[4.8, 3.09, 6.84], [0.32, 7.02, 6.61], [0.9, 1.31, 6.62], [5.42, 1.06, 6.72], [7.55, 1.3, 6.92], [1.69, 5.52, 6.89], [5.0, 7.52, 6.91], [6.85, 3.38, 6.87], [3.66, 4.84, 6.79], [-1.68, 7.5, 7.06], [0.86, 4.15, 8.2], [3.6, 2.32, 8.36], [4.21, 0.16, 8.24], [6.55, 5.87, 8.49], [1.47, 2.08, 8.54], [4.42, 6.23, 8.48], [2.29, 6.6, 8.63], [-1.25, 4.02, 8.79], [-0.66, 1.9, 8.92], [2.13, 0.01, 8.89], [1.68, 5.04, 10.12], [5.02, 7.53, 10.18], [5.0, 0.76, 10.18], [3.89, 4.95, 10.2], [4.2, 2.84, 10.39], [-1.66, 6.98, 10.35], [6.28, 3.26, 10.45], [1.97, 2.92, 10.51], [-0.42, 5.16, 10.5], [7.11, 1.17, 10.61], [-0.69, 8.17, 11.81], [1.97, 6.18, 11.88], [4.2, 6.35, 11.9], [-0.43, 2.22, 12.07], [-1.47, 4.14, 12.14], [4.4, 0.0, 12.14], [6.29, 6.06, 12.2], [1.66, 1.93, 12.38], [3.89, 2.11, 12.4], [6.55, 0.11, 12.46], [-1.27, 7.11, 13.69], [6.29, 3.13, 13.77], [3.89, 5.39, 13.77], [-0.43, 5.05, 13.83], [1.66, 5.46, 13.93], [7.52, 1.31, 13.93], [1.97, 3.35, 14.03], [0.85, 7.53, 14.09], [0.85, 0.76, 14.09], [4.2, 3.25, 14.17], [3.78, 8.29, 15.4], [-2.24, 6.44, 15.47], [7.13, 4.28, 15.48], [3.62, 1.74, 15.66], [4.4, 6.22, 15.73], [1.47, 2.07, 15.73], [-0.69, 2.41, 15.79], [1.66, 8.15, 15.97], [2.24, 5.99, 15.98], [5.01, 4.15, 16.05], [7.52, 0.9, 17.28], [2.08, 3.39, 17.36], [-0.85, 4.9, 17.36], [0.96, 0.79, 17.42], [-1.66, 6.97, 17.52], [4.2, 2.83, 17.52], [0.43, 7.38, 17.62], [4.9, 7.04, 17.68], [5.43, 1.02, 17.68], [1.27, 5.32, 17.76], [5.17, 4.03, 18.99], [7.83, 2.04, 19.05], [1.27, 2.21, 19.07], [2.5, 6.37, 19.25], [4.4, 0.0, 19.31], [-1.47, 4.14, 19.31], [3.36, 1.92, 19.38], [4.59, 6.08, 19.55], [-1.97, 6.25, 19.57], [0.69, 4.26, 19.64], [4.59, 2.97, 20.87], [0.43, 7.27, 20.94], [0.96, 1.24, 20.95], [5.43, 0.9, 21.01], [7.52, 1.31, 21.11], [1.66, 5.46, 21.11], [4.9, 7.49, 21.21], [6.71, 3.39, 21.27], [3.78, 4.9, 21.27], [-1.66, 7.39, 21.35], [0.83, 4.16, 22.66], [3.63, 2.28, 22.66], [4.22, 0.15, 22.62], [6.52, 5.89, 22.87], [1.46, 2.07, 22.87], [4.39, 6.2, 22.9], [2.27, 6.57, 22.94], [-1.33, 3.99, 23.14], [8.08, 1.82, 23.16], [2.09, 0.01, 23.18], [1.63, 5.02, 24.47], [4.98, 7.3, 24.79], [5.07, 0.8, 24.63], [3.83, 4.83, 24.58], [4.18, 2.76, 24.69], [-1.68, 7.06, 24.66], [6.28, 3.25, 24.86], [1.99, 2.83, 24.92], [-0.55, 5.22, 24.9], [7.25, 1.15, 25.03], [-0.63, 8.28, 25.99], [0.41, 6.14, 27.83], [4.07, 6.02, 26.38], [6.53, 2.14, 27.8], [-1.47, 4.18, 26.51], [1.33, 7.48, 25.88], [-2.21, 6.92, 27.83], [1.01, 1.72, 26.5], [3.67, 2.77, 27.78], [4.8, 0.01, 27.78], [0.77, 6.35, 39.47], [3.21, 5.66, 39.47], [2.73, 7.04, 37.36], [1.26, 4.96, 37.36], [0.77, 6.35, 35.26], [3.21, 5.66, 35.26], [2.73, 7.04, 33.16], [1.26, 4.96, 33.16], [0.77, 6.35, 31.06], [3.21, 5.66, 31.06], [2.73, 7.04, 28.95], [1.26, 4.96, 28.95], [5.66, 4.96, 39.47], [-0.69, 4.27, 39.47], [-1.18, 5.66, 37.36], [6.14, 3.58, 37.36], [5.66, 4.96, 35.26], [-0.69, 4.27, 35.26], [-1.18, 5.66, 33.16], [6.14, 3.58, 33.16], [5.66, 4.96, 31.06], [-0.69, 4.27, 31.06], [-1.18, 5.66, 28.95], [6.14, 3.58, 28.95], [1.75, 3.58, 39.47], [4.19, 2.89, 39.47], [3.7, 4.27, 37.36], [2.24, 2.2, 37.36], [1.75, 3.58, 35.26], [4.19, 2.89, 35.26], [3.7, 4.27, 33.16], [2.24, 2.2, 33.16], [1.75, 3.58, 31.06], [4.19, 2.89, 31.06], [3.7, 4.27, 28.95], [2.24, 2.2, 28.95], [6.63, 2.2, 39.47], [0.28, 1.51, 39.47], [-0.2, 2.89, 37.36], [7.12, 0.82, 37.36], [6.63, 2.2, 35.26], [0.28, 1.51, 35.26], [-0.2, 2.89, 33.16], [7.12, 0.82, 33.16], [6.63, 2.2, 31.06], [0.28, 1.51, 31.06], [-0.2, 2.89, 28.95], [7.12, 0.82, 28.95], [2.73, 0.82, 39.47], [5.17, 0.13, 39.47], [4.68, 1.51, 37.36], [0.28, 7.73, 37.36], [2.73, 0.82, 35.26], [5.17, 0.13, 35.26], [4.68, 1.51, 33.16], [0.28, 7.73, 33.16], [2.73, 0.82, 31.06], [5.17, 0.13, 31.06], [4.68, 1.51, 28.95], [0.28, 7.73, 28.95], [4.68, 7.73, 39.47], [-1.67, 7.04, 39.47], [0.77, 0.13, 37.36], [5.17, 6.35, 37.36], [4.68, 7.73, 35.26], [-1.67, 7.04, 35.26], [0.77, 0.13, 33.16], [5.17, 6.35, 33.16], [4.68, 7.73, 31.06], [-1.67, 7.04, 31.06], [0.77, 0.13, 28.95], [5.17, 6.35, 28.95]], "relaxed_positions_A": [[4.8, 3.09, 6.84], [0.32, 7.02, 6.61], [0.9, 1.31, 6.62], [5.42, 1.06, 6.72], [7.55, 1.3, 6.92], [1.69, 5.52, 6.89], [5.0, 7.52, 6.91], [6.85, 3.38, 6.87], [3.66, 4.84, 6.79], [-1.68, 7.5, 7.06], [0.86, 4.15, 8.2], [3.6, 2.32, 8.36], [4.21, 0.16, 8.24], [6.55, 5.87, 8.49], [1.47, 2.08, 8.54], [4.42, 6.23, 8.48], [2.29, 6.6, 8.63], [-1.25, 4.02, 8.79], [-0.66, 1.9, 8.92], [2.13, 0.01, 8.89], [1.68, 5.04, 10.12], [5.02, 7.53, 10.18], [5.0, 0.76, 10.18], [3.89, 4.95, 10.2], [4.2, 2.84, 10.39], [-1.66, 6.98, 10.35], [6.28, 3.26, 10.45], [1.97, 2.92, 10.51], [-0.42, 5.16, 10.5], [7.11, 1.17, 10.61], [-0.69, 8.17, 11.81], [1.97, 6.18, 11.88], [4.2, 6.35, 11.9], [-0.43, 2.22, 12.07], [-1.47, 4.14, 12.14], [4.4, 0.0, 12.14], [6.29, 6.06, 12.2], [1.66, 1.93, 12.38], [3.89, 2.11, 12.4], [6.55, 0.11, 12.46], [-1.27, 7.11, 13.69], [6.29, 3.13, 13.77], [3.89, 5.39, 13.77], [-0.43, 5.05, 13.83], [1.66, 5.46, 13.93], [7.52, 1.31, 13.93], [1.97, 3.35, 14.03], [0.85, 7.53, 14.09], [0.85, 0.76, 14.09], [4.2, 3.25, 14.17], [3.78, 8.29, 15.4], [-2.24, 6.44, 15.47], [7.13, 4.28, 15.48], [3.62, 1.74, 15.66], [4.4, 6.22, 15.73], [1.47, 2.07, 15.73], [-0.69, 2.41, 15.79], [1.66, 8.15, 15.97], [2.24, 5.99, 15.98], [5.01, 4.15, 16.05], [7.52, 0.9, 17.28], [2.08, 3.39, 17.36], [-0.85, 4.9, 17.36], [0.96, 0.79, 17.42], [-1.66, 6.97, 17.52], [4.2, 2.83, 17.52], [0.43, 7.38, 17.62], [4.9, 7.04, 17.68], [5.43, 1.02, 17.68], [1.27, 5.32, 17.76], [5.17, 4.03, 18.99], [7.83, 2.04, 19.05], [1.27, 2.21, 19.07], [2.5, 6.37, 19.25], [4.4, 0.0, 19.31], [-1.47, 4.14, 19.31], [3.36, 1.92, 19.38], [4.59, 6.08, 19.55], [-1.97, 6.25, 19.57], [0.69, 4.26, 19.64], [4.59, 2.97, 20.87], [0.43, 7.27, 20.94], [0.96, 1.24, 20.95], [5.43, 0.9, 21.01], [7.52, 1.31, 21.11], [1.66, 5.46, 21.11], [4.9, 7.49, 21.21], [6.71, 3.39, 21.27], [3.78, 4.9, 21.27], [-1.66, 7.39, 21.35], [0.82, 4.16, 22.64], [3.63, 2.28, 22.69], [4.22, 0.15, 22.65], [6.51, 5.88, 22.86], [1.45, 2.07, 22.9], [4.38, 6.19, 22.92], [2.26, 6.57, 22.93], [-1.34, 3.98, 23.17], [8.07, 1.81, 23.18], [2.07, -0.01, 23.16], [1.63, 5.02, 24.47], [4.94, 7.3, 24.79], [5.04, 0.76, 24.67], [3.82, 4.83, 24.6], [4.15, 2.74, 24.79], [-1.73, 7.03, 24.66], [6.25, 3.25, 24.86], [1.95, 2.85, 24.91], [-0.58, 5.18, 24.92], [7.2, 1.16, 25.07], [-0.69, 8.32, 25.88], [0.23, 6.15, 27.72], [4.09, 6.03, 26.41], [6.15, 2.04, 27.67], [-1.31, 4.0, 26.52], [1.2, 7.43, 25.91], [-2.34, 6.89, 27.7], [1.02, 1.7, 26.52], [3.53, 2.69, 27.6], [4.65, -0.06, 27.77], [0.82, 6.36, 39.38], [3.26, 5.67, 39.38], [2.77, 7.06, 37.28], [1.31, 4.98, 37.28], [0.82, 6.36, 35.17], [3.26, 5.67, 35.17], [2.78, 7.06, 33.08], [1.32, 4.98, 33.08], [0.83, 6.37, 31.0], [3.28, 5.67, 30.98], [2.88, 7.18, 28.93], [1.35, 5.08, 28.87], [5.7, 4.98, 39.38], [-0.65, 4.29, 39.38], [-1.14, 5.67, 37.28], [6.19, 3.6, 37.28], [5.7, 4.98, 35.17], [-0.65, 4.29, 35.17], [-1.13, 5.67, 33.08], [6.2, 3.61, 33.08], [5.7, 4.99, 30.96], [-0.64, 4.32, 30.99], [-1.23, 5.72, 28.83], [6.31, 3.55, 28.9], [1.79, 3.6, 39.38], [4.24, 2.91, 39.38], [3.75, 4.29, 37.28], [2.28, 2.22, 37.28], [1.79, 3.6, 35.17], [4.24, 2.91, 35.17], [3.76, 4.3, 33.08], [2.3, 2.23, 33.08], [1.84, 3.61, 30.99], [4.26, 2.92, 30.98], [3.81, 4.24, 28.79], [2.26, 2.21, 28.94], [6.68, 2.22, 39.38], [0.33, 1.53, 39.38], [-0.16, 2.91, 37.28], [7.17, 0.84, 37.28], [6.68, 2.22, 35.17], [0.33, 1.53, 35.17], [-0.15, 2.92, 33.08], [7.18, 0.84, 33.09], [6.69, 2.22, 31.0], [0.36, 1.53, 31.01], [-0.03, 2.96, 28.94], [7.28, 0.98, 28.86], [2.77, 0.84, 39.38], [5.21, 0.15, 39.38], [4.72, 1.53, 37.28], [0.33, 7.75, 37.28], [2.77, 0.84, 35.17], [5.21, 0.15, 35.17], [4.73, 1.54, 33.08], [0.33, 7.75, 33.09], [2.78, 0.86, 30.98], [5.22, 0.17, 31.01], [4.68, 1.59, 28.76], [0.35, 7.68, 28.96], [4.72, 7.75, 39.38], [-1.62, 7.06, 39.38], [0.82, 0.15, 37.28], [5.21, 6.36, 37.28], [4.72, 7.75, 35.17], [-1.62, 7.06, 35.17], [0.83, 0.16, 33.08], [5.22, 6.37, 33.08], [4.75, 7.74, 30.99], [-1.63, 7.05, 31.0], [0.88, 0.1, 28.89], [5.14, 6.35, 28.92]], "largest_force_eV_per_A": 0.065}, "notes_on_the_results": {"warnings": ["The Fermi level has reached r²SCAN's own conduction band, whose carriers hold it back, so the barriers are less sure. The edges are read just behind the relaxed atoms.", "A negative barrier's size isn't reliable, since the edges were corrected after the charge had settled, and the k-mesh misses the band's extremum. It means that there is little or no barrier, and that the other is about the gap.", "The joined cell has rearranged, moving an atom of O in In₂O₃ by 2.6 Å, and another search could end elsewhere.", "The crystals have begun to react or mix, and the values include that. These atoms have lost at least half of their shortest bonds to their own crystal, and are bonded to the other: 5 O of In₂O₃ (from In to Cr) and 2 In of In₂O₃ (from O to Cr)."]}, "run_times": ["structure search with the learned potential PET-MAD and D3 (192 atoms): 735 s on 16 vCPUs (AMD EPYC).", "r²SCAN+rVV10 potentials and edges of a bulk crystal in our DFT code (40 atoms): 42 s on 16 vCPUs (Intel Xeon).", "HSE06 band edges of a bulk crystal in our DFT code (40 atoms): 15 s on 60 vCPUs (AMD EPYC).", "r²SCAN+rVV10 relaxation of a slab in our DFT code, 5 runs (72 to 192 atoms): 20 to 3,159 s each on 16 vCPUs (AMD EPYC, Intel Xeon).", "r²SCAN+rVV10 single point of a slab in our DFT code, 5 runs (72 to 192 atoms): 13 to 439 s each on 16 vCPUs (AMD EPYC).", "r²SCAN+rVV10 single point of a slab in our DFT code (192 atoms): 1,089 s on 60 vCPUs (Intel Xeon)."]}